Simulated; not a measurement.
{"material": "amorphous Tm₀.₈Y₀.₂O₁.₅ on GaN", "family": "amorphous insulators on GaN and silicon carbide", "design": {"channel": "GaN", "host": "Tm", "guest": "Y", "share": 0.2, "nitrogen": 0}, "what": "one periodic stack of amorphous Tm₀.₈Y₀.₂O₁.₅ and GaN(0001), with two interfaces", "formula": "Ga120Tm32Y8H18N120O69", "method": "Quenched from the melt with the learned potential PET-MAD, and partly relaxed in r²SCAN (our DFT code) with the channel's inner planes held. The barriers use this stack's line-up, HSE06 edges for the channel, and dielectric-dependent PBE0 edges for the vibrating glass. The channel is two mirrored halves, whose backs are capped with hydrogen and face each other across a gap.", "check_against_measurements": {"summary": "Barriers for holes were compared with 18 photoemission values from three groups, mostly of simple oxides on GaN. A change of insulator within one group's values was 0.63 eV off, against 1.03 eV for predicting no change, but among the metal oxides alone it was hardly better than predicting no change. Barriers for electrons failed the same check (1.6 eV off, no better than no change), and oxynitrides, the interface's own dipole and the other properties are unchecked.", "properties": {"barrier for holes": {"bar": "missed, with an error in a change of 0.63 eV, where 0.5 was allowed and predicting no change gives 1.03", "least_change_taken_as_resolved": "0.65 eV"}}, "failed": {"barrier for electrons": "an error in a change of 1.63 eV, against a bar of 0.50 and 1.60 for predicting no change"}}, "known_limit": "Against 12 measured cases on GaN and SiC, ten of this method's conduction edges were within about 0.8 eV, as often high as low. MgO's was about 3 eV too low, and that of an oxide of Al and Ti 1.5 eV too high. So a change in the barrier for electrons between insulators was no better than predicting none. Where our DFT code holds a lanthanide's 4f shell in the core, it uses pslibrary's PAW files with an added f projector. That projector was set by agreement with VASP, so a repeat in VASP isn't wholly independent.", "caveats": ["The learned potential treated Tm as Lu. DFT has Tm with its 4f shell in the core, so the edges leave out any 4f levels.", "By our own rule, a cell is partly crystallised if its cations' strongest Bragg peak is over half a perfect crystal's. Glassy ones have 0.15 to 0.4 of it, and some lie between.", "The hybrid's gaps of these glasses can miss those of real films by about 2 eV either way. Silica's is 9.9 eV against a measured 8.9 (Afanas'ev and Stesmans, 2000), and MgO's barriers on GaN are 2.3 eV for holes and 0.1 for electrons, against a measured 1.2 and 2.8 (Supardan and colleagues, 2019)."], "quench_ps": 14.1, "partly_crystallised": false, "strongest_bragg_peak_of_the_cations": 0.403, "barriers_ev": {"electrons": 1.653, "holes": 0.889}, "r2scan_gap_at_one_k_point_ev": 2.095, "largest_force_left_ev_angstrom": 0.027, "structure_from_learned_potential": {"lattice_angstrom": [[9.567, 5.524, 0.0], [-9.567, 5.524, 0.0], [0.0, 0.0, 45.307]], "sites_fractional": [["Ga", 0.9955, 0.5013, 0.6206], ["Ga", 0.1614, 0.8288, 0.6195], ["Ga", 0.9955, 0.9967, 0.6202], ["Ga", 0.1651, 0.3357, 0.6199], ["Ga", 0.3271, 0.6602, 0.6173], ["Ga", 0.3324, 0.1656, 0.6105], ["Ga", 0.4941, 0.4992, 0.6194], ["Ga", 0.6657, 0.8353, 0.618], ["Ga", 0.4986, 0.9979, 0.6185], ["Ga", 0.6656, 0.3337, 0.6199], ["Ga", 0.8299, 0.6652, 0.6196], ["Ga", 0.8306, 0.1667, 0.6201], ["N", 0.1613, 0.6646, 0.6045], ["N", 0.3299, 0.9967, 0.6047], ["N", 0.1637, 0.1656, 0.6058], ["N", 0.3292, 0.4956, 0.6038], ["N", 0.4959, 0.8307, 0.6047], ["N", 0.4989, 0.3341, 0.6049], ["N", 0.6633, 0.6649, 0.6052], ["N", 0.8348, 0.0032, 0.6049], ["N", 0.664, 0.1659, 0.6052], ["N", 0.8293, 0.4996, 0.605], ["N", 0.9971, 0.8325, 0.6055], ["N", 0.9978, 0.3337, 0.606], ["Ga", 0.1653, 0.6657, 0.5618], ["Ga", 0.3329, 0.9972, 0.5608], ["Ga", 0.1639, 0.1667, 0.5613], ["Ga", 0.3329, 0.4993, 0.5614], ["Ga", 0.4997, 0.8327, 0.5616], ["Ga", 0.5026, 0.3359, 0.561], ["Ga", 0.6667, 0.6666, 0.5621], ["Ga", 0.8336, 0.0009, 0.5619], ["Ga", 0.667, 0.1669, 0.5621], ["Ga", 0.8335, 0.5004, 0.5621], ["Ga", 0.9994, 0.833, 0.5622], ["Ga", 0.9994, 0.3338, 0.5626], ["N", 0.0, 0.5, 0.5478], ["N", 0.1667, 0.8333, 0.5478], ["N", 0.0, 0.0, 0.5478], ["N", 0.1667, 0.3333, 0.5478], ["N", 0.3333, 0.6667, 0.5478], ["N", 0.3333, 0.1667, 0.5478], ["N", 0.5, 0.5, 0.5478], ["N", 0.6667, 0.8333, 0.5478], ["N", 0.5, 0.0, 0.5478], ["N", 0.6667, 0.3333, 0.5478], ["N", 0.8333, 0.6667, 0.5478], ["N", 0.8333, 0.1667, 0.5478], ["Ga", 0.0, 0.5, 0.5046], ["Ga", 0.1667, 0.8333, 0.5046], ["Ga", 0.0, 0.0, 0.5046], ["Ga", 0.1667, 0.3333, 0.5046], ["Ga", 0.3333, 0.6667, 0.5046], ["Ga", 0.3333, 0.1667, 0.5046], ["Ga", 0.5, 0.5, 0.5046], ["Ga", 0.6667, 0.8333, 0.5046], ["Ga", 0.5, 0.0, 0.5046], ["Ga", 0.6667, 0.3333, 0.5046], ["Ga", 0.8333, 0.6667, 0.5046], ["Ga", 0.8333, 0.1667, 0.5046], ["N", 0.1667, 0.6667, 0.4905], ["N", 0.3333, 1.0, 0.4905], ["N", 0.1667, 0.1667, 0.4905], ["N", 0.3333, 0.5, 0.4905], ["N", 0.5, 0.8333, 0.4905], ["N", 0.5, 0.3333, 0.4905], ["N", 0.6667, 0.6667, 0.4905], ["N", 0.8333, 1.0, 0.4905], ["N", 0.6667, 0.1667, 0.4905], ["N", 0.8333, 0.5, 0.4905], ["N", 0.0, 0.8333, 0.4905], ["N", 1.0, 0.3333, 0.4905], ["Ga", 0.1667, 0.6667, 0.4473], ["Ga", 0.3333, 1.0, 0.4473], ["Ga", 0.1667, 0.1667, 0.4473], ["Ga", 0.3333, 0.5, 0.4473], ["Ga", 0.5, 0.8333, 0.4473], ["Ga", 0.5, 0.3333, 0.4473], ["Ga", 0.6667, 0.6667, 0.4473], ["Ga", 0.8333, 1.0, 0.4473], ["Ga", 0.6667, 0.1667, 0.4473], ["Ga", 0.8333, 0.5, 0.4473], ["Ga", 0.0, 0.8333, 0.4473], ["Ga", 1.0, 0.3333, 0.4473], ["N", 0.0, 0.5, 0.4332], ["N", 0.1667, 0.8333, 0.4332], ["N", 0.0, 0.0, 0.4332], ["N", 0.1667, 0.3333, 0.4332], ["N", 0.3333, 0.6667, 0.4332], ["N", 0.3333, 0.1667, 0.4332], ["N", 0.5, 0.5, 0.4332], ["N", 0.6667, 0.8333, 0.4332], ["N", 0.5, 0.0, 0.4332], ["N", 0.6667, 0.3333, 0.4332], ["N", 0.8333, 0.6667, 0.4332], ["N", 0.8333, 0.1667, 0.4332], ["Ga", 0.0, 0.5, 0.39], ["Ga", 0.1667, 0.8333, 0.39], ["Ga", 0.0, 0.0, 0.39], ["Ga", 0.1667, 0.3333, 0.39], ["Ga", 0.3333, 0.6667, 0.39], ["Ga", 0.3333, 0.1667, 0.39], ["Ga", 0.5, 0.5, 0.39], ["Ga", 0.6667, 0.8333, 0.39], ["Ga", 0.5, 0.0, 0.39], ["Ga", 0.6667, 0.3333, 0.39], ["Ga", 0.8333, 0.6667, 0.39], ["Ga", 0.8333, 0.1667, 0.39], ["N", 0.1667, 0.6667, 0.3758], ["N", 0.3333, 1.0, 0.3758], ["N", 0.1667, 0.1667, 0.3758], ["N", 0.3333, 0.5, 0.3758], ["N", 0.5, 0.8333, 0.3758], ["N", 0.5, 0.3333, 0.3758], ["N", 0.6667, 0.6667, 0.3758], ["N", 0.8333, 1.0, 0.3758], ["N", 0.6667, 0.1667, 0.3758], ["N", 0.8333, 0.5, 0.3758], ["N", 0.0, 0.8333, 0.3758], ["N", 1.0, 0.3333, 0.3758], ["H", 0.3333, 1.0, 0.3533], ["H", 0.1667, 0.1667, 0.3533], ["H", 0.3333, 0.5, 0.3533], ["H", 0.5, 0.8333, 0.3533], ["H", 0.6667, 0.6667, 0.3533], ["H", 0.6667, 0.1667, 0.3533], ["H", 0.8333, 0.5, 0.3533], ["H", 0.0, 0.8333, 0.3533], ["H", 1.0, 0.3333, 0.3533], ["Ga", 0.0058, 0.5058, 0.0013], ["Ga", 0.1714, 0.8373, 0.0007], ["Ga", 0.0019, 0.9969, 0.9983], ["Ga", 0.1684, 0.3336, 0.001], ["Ga", 0.3365, 0.6716, 0.9993], ["Ga", 0.3369, 0.171, 0.0], ["Ga", 0.5034, 0.5033, 0.9987], ["Ga", 0.6705, 0.834, 0.9992], ["Ga", 0.504, 0.004, 0.0003], ["Ga", 0.672, 0.3387, 0.0009], ["Ga", 0.8368, 0.6699, 0.0014], ["Ga", 0.8405, 0.1704, 0.0007], ["N", 0.1723, 0.6713, 0.0147], ["N", 0.3387, 0.0052, 0.0141], ["N", 0.1675, 0.1658, 0.0138], ["N", 0.3363, 0.5035, 0.0132], ["N", 0.5033, 0.8365, 0.0136], ["N", 0.504, 0.3375, 0.0139], ["N", 0.6685, 0.6688, 0.0144], ["N", 0.8375, 0.0011, 0.0134], ["N", 0.6711, 0.1701, 0.0139], ["N", 0.8375, 0.5029, 0.0149], ["N", 0.0042, 0.8355, 0.0148], ["N", 0.0038, 0.3366, 0.015], ["Ga", 0.1678, 0.6674, 0.0575], ["Ga", 0.3341, 0.0008, 0.0573], ["Ga", 0.1663, 0.1659, 0.057], ["Ga", 0.3341, 0.5008, 0.0569], ["Ga", 0.5005, 0.8335, 0.057], ["Ga", 0.5004, 0.3342, 0.0571], ["Ga", 0.6666, 0.6669, 0.0572], ["Ga", 0.8342, 0.9998, 0.0568], ["Ga", 0.6672, 0.1671, 0.0573], ["Ga", 0.8339, 0.5004, 0.0577], ["Ga", 0.0007, 0.834, 0.0574], ["Ga", 0.0005, 0.3337, 0.0577], ["N", 0.0, 0.5, 0.0714], ["N", 0.1667, 0.8333, 0.0714], ["N", 0.0, 0.0, 0.0714], ["N", 0.1667, 0.3333, 0.0714], ["N", 0.3333, 0.6667, 0.0714], ["N", 0.3333, 0.1667, 0.0714], ["N", 0.5, 0.5, 0.0714], ["N", 0.6667, 0.8333, 0.0714], ["N", 0.5, 0.0, 0.0714], ["N", 0.6667, 0.3333, 0.0714], ["N", 0.8333, 0.6667, 0.0714], ["N", 0.8333, 0.1667, 0.0714], ["Ga", 0.0, 0.5, 0.1146], ["Ga", 0.1667, 0.8333, 0.1146], ["Ga", 0.0, 0.0, 0.1146], ["Ga", 0.1667, 0.3333, 0.1146], ["Ga", 0.3333, 0.6667, 0.1146], ["Ga", 0.3333, 0.1667, 0.1146], ["Ga", 0.5, 0.5, 0.1146], ["Ga", 0.6667, 0.8333, 0.1146], ["Ga", 0.5, 0.0, 0.1146], ["Ga", 0.6667, 0.3333, 0.1146], ["Ga", 0.8333, 0.6667, 0.1146], ["Ga", 0.8333, 0.1667, 0.1146], ["N", 0.1667, 0.6667, 0.1288], ["N", 0.3333, 1.0, 0.1288], ["N", 0.1667, 0.1667, 0.1288], ["N", 0.3333, 0.5, 0.1288], ["N", 0.5, 0.8333, 0.1288], ["N", 0.5, 0.3333, 0.1288], ["N", 0.6667, 0.6667, 0.1288], ["N", 0.8333, 1.0, 0.1288], ["N", 0.6667, 0.1667, 0.1288], ["N", 0.8333, 0.5, 0.1288], ["N", 0.0, 0.8333, 0.1288], ["N", 1.0, 0.3333, 0.1288], ["Ga", 0.1667, 0.6667, 0.172], ["Ga", 0.3333, 1.0, 0.172], ["Ga", 0.1667, 0.1667, 0.172], ["Ga", 0.3333, 0.5, 0.172], ["Ga", 0.5, 0.8333, 0.172], ["Ga", 0.5, 0.3333, 0.172], ["Ga", 0.6667, 0.6667, 0.172], ["Ga", 0.8333, 1.0, 0.172], ["Ga", 0.6667, 0.1667, 0.172], ["Ga", 0.8333, 0.5, 0.172], ["Ga", 0.0, 0.8333, 0.172], ["Ga", 1.0, 0.3333, 0.172], ["N", 0.0, 0.5, 0.1861], ["N", 0.1667, 0.8333, 0.1861], ["N", 0.0, 0.0, 0.1861], ["N", 0.1667, 0.3333, 0.1861], ["N", 0.3333, 0.6667, 0.1861], ["N", 0.3333, 0.1667, 0.1861], ["N", 0.5, 0.5, 0.1861], ["N", 0.6667, 0.8333, 0.1861], ["N", 0.5, 0.0, 0.1861], ["N", 0.6667, 0.3333, 0.1861], ["N", 0.8333, 0.6667, 0.1861], ["N", 0.8333, 0.1667, 0.1861], ["Ga", 0.0, 0.5, 0.2293], ["Ga", 0.1667, 0.8333, 0.2293], ["Ga", 0.0, 0.0, 0.2293], ["Ga", 0.1667, 0.3333, 0.2293], ["Ga", 0.3333, 0.6667, 0.2293], ["Ga", 0.3333, 0.1667, 0.2293], ["Ga", 0.5, 0.5, 0.2293], ["Ga", 0.6667, 0.8333, 0.2293], ["Ga", 0.5, 0.0, 0.2293], ["Ga", 0.6667, 0.3333, 0.2293], ["Ga", 0.8333, 0.6667, 0.2293], ["Ga", 0.8333, 0.1667, 0.2293], ["N", 0.1667, 0.6667, 0.2434], ["N", 0.3333, 1.0, 0.2434], ["N", 0.1667, 0.1667, 0.2434], ["N", 0.3333, 0.5, 0.2434], ["N", 0.5, 0.8333, 0.2434], ["N", 0.5, 0.3333, 0.2434], ["N", 0.6667, 0.6667, 0.2434], ["N", 0.8333, 1.0, 0.2434], ["N", 0.6667, 0.1667, 0.2434], ["N", 0.8333, 0.5, 0.2434], ["N", 0.0, 0.8333, 0.2434], ["N", 1.0, 0.3333, 0.2434], ["H", 0.3333, 1.0, 0.2659], ["H", 0.1667, 0.1667, 0.2659], ["H", 0.3333, 0.5, 0.2659], ["H", 0.5, 0.8333, 0.2659], ["H", 0.6667, 0.6667, 0.2659], ["H", 0.6667, 0.1667, 0.2659], ["H", 0.8333, 0.5, 0.2659], ["H", 0.0, 0.8333, 0.2659], ["H", 1.0, 0.3333, 0.2659], ["Tm", 0.1212, 0.6411, 0.7436], ["Y", 0.7541, 0.6843, 0.7506], ["O", 0.6477, 0.5191, 0.7156], ["Tm", 0.2429, 0.7203, 0.8151], ["O", 0.1987, 0.8394, 0.7782], ["Tm", 0.3263, 0.5068, 0.6903], ["O", 0.013, 0.9152, 0.8929], ["O", 0.8419, 0.6731, 0.9612], ["O", 0.0536, 0.2536, 0.8333], ["Tm", 0.646, 0.6703, 0.6824], ["O", 0.5755, 0.3484, 0.9008], ["O", 0.1898, 0.0025, 0.7118], ["Y", 0.9962, 0.0759, 0.8627], ["O", 0.8436, 0.1785, 0.9596], ["O", 0.8149, 0.3241, 0.7116], ["O", 0.1666, 0.8254, 0.66], ["O", 0.1505, 0.0445, 0.8374], ["O", 0.1509, 0.4925, 0.7168], ["O", 0.6926, 0.1825, 0.91], ["O", 0.3112, 0.3939, 0.7767], ["O", 0.6525, 0.5915, 0.8372], ["Tm", 0.3319, 0.8099, 0.68], ["O", 0.4892, 0.703, 0.7054], ["O", 0.3443, 0.1876, 0.9592], ["Tm", 0.1144, 0.2574, 0.7523], ["O", 0.0342, 0.7562, 0.8425], ["Y", 0.5622, 0.8864, 0.8554], ["O", 0.0181, 0.5062, 0.9609], ["O", 0.3351, 0.6779, 0.9571], ["O", 0.3579, 0.9234, 0.8387], ["Tm", 0.2591, 0.2296, 0.8089], ["Tm", 0.6864, 0.524, 0.9334], ["Tm", 0.6271, 0.1595, 0.6864], ["O", 0.3857, 0.1733, 0.7797], ["Tm", 0.5087, 0.4438, 0.8679], ["O", 0.5199, 0.8615, 0.9047], ["Tm", 0.856, 0.3462, 0.9363], ["O", 0.8214, 0.1657, 0.6612], ["O", 0.3228, 0.8159, 0.7268], ["Tm", 0.4765, 0.3476, 0.7442], ["O", 0.5309, 0.012, 0.7689], ["Tm", 0.5319, 0.8457, 0.7419], ["O", 0.1618, 0.7567, 0.9011], ["Tm", 0.1901, 0.4116, 0.8666], ["O", 0.8412, 0.4284, 0.8446], ["O", 0.5184, 0.1874, 0.7237], ["Tm", 0.2082, 0.9321, 0.8694], ["O", 0.7748, 0.9073, 0.8593], ["Tm", 0.8246, 0.0007, 0.6888], ["O", 0.7292, 0.3081, 0.7897], ["Tm", 0.0591, 0.8858, 0.8002], ["O", 0.6632, 0.8391, 0.9586], ["Tm", 0.68, 0.0108, 0.9355], ["O", 0.1052, 0.5504, 0.7845], ["O", 0.1392, 0.2265, 0.894], ["O", 0.6022, 0.4919, 0.7771], ["O", 0.6541, 0.3298, 0.66], ["Tm", 0.0102, 0.8011, 0.9333], ["Tm", 0.1749, 0.4892, 0.9358], ["Y", 0.5131, 0.1148, 0.8095], ["Tm", 0.7327, 0.1972, 0.7516], ["O", 0.8799, 0.697, 0.7878], ["O", 0.6864, 0.8499, 0.6576], ["Tm", 0.1661, 0.1636, 0.9364], ["Tm", 0.5011, 0.1853, 0.9332], ["O", 0.1631, 0.3246, 0.96], ["Y", 0.9604, 0.3637, 0.8095], ["O", 0.9692, 0.4903, 0.6606], ["O", 0.5119, 0.0144, 0.9582], ["O", 0.3503, 0.4158, 0.8388], ["Tm", 0.1795, 0.1648, 0.6879], ["O", 0.9301, 0.2449, 0.7682], ["O", 0.0132, 0.9848, 0.9574], ["O", 0.0159, 0.416, 0.9018], ["O", 0.536, 0.2944, 0.8391], ["O", 0.6548, 0.1009, 0.8424], ["O", 0.9644, 0.6576, 0.7192], ["O", 0.6007, 0.7369, 0.7679], ["Y", 0.0107, 0.5821, 0.8741], ["O", 0.8654, 0.6091, 0.9036], ["Tm", 0.8058, 0.4935, 0.6895], ["O", 0.8243, 0.8267, 0.7108], ["Tm", 0.0134, 0.8297, 0.6898], ["O", 0.4841, 0.9906, 0.6592], ["O", 0.6785, 0.0243, 0.7168], ["Tm", 0.332, 0.8526, 0.93], ["O", 0.1831, 0.8434, 0.9604], ["O", 0.5184, 0.519, 0.9582], ["O", 0.4371, 0.7258, 0.8214], ["O", 0.4792, 0.5007, 0.6594], ["Tm", 0.4824, 0.5759, 0.8012], ["Tm", 0.3341, 0.008, 0.7463], ["O", 0.3491, 0.0339, 0.9057], ["Y", 0.8149, 0.7381, 0.8698], ["O", 0.0143, 0.1702, 0.7095], ["Tm", 0.6756, 0.2662, 0.8684], ["O", 0.0979, 0.0848, 0.7781], ["O", 0.1384, 0.5449, 0.8433], ["O", 0.6837, 0.3512, 0.959], ["O", 0.6286, 0.6255, 0.8979], ["O", 0.8287, 0.6667, 0.6608], ["O", 0.165, 0.329, 0.6609], ["Tm", 0.7409, 0.4936, 0.8096], ["O", 0.3272, 0.5295, 0.9019], ["Tm", 0.9941, 0.3457, 0.6868], ["Y", 0.5067, 0.6724, 0.929], ["O", 0.3077, 0.3288, 0.7169], ["O", 0.0086, 0.0001, 0.6612], ["O", 0.3018, 0.637, 0.6571]]}, "structure_after_r2scan": {"lattice_angstrom": [[9.567, 5.524, 0.0], [-9.567, 5.524, 0.0], [0.0, 0.0, 45.307]], "sites_fractional": [["Ga", 0.9953, 0.5004, 0.6208], ["Ga", 0.1579, 0.8282, 0.6178], ["Ga", 0.9944, 0.9961, 0.6205], ["Ga", 0.1646, 0.3356, 0.6202], ["Ga", 0.3281, 0.6623, 0.6189], ["Ga", 0.3325, 0.1654, 0.6105], ["Ga", 0.4929, 0.4988, 0.62], ["Ga", 0.6647, 0.8342, 0.6189], ["Ga", 0.4971, 0.9977, 0.6184], ["Ga", 0.6654, 0.3338, 0.6202], ["Ga", 0.8296, 0.6645, 0.6199], ["Ga", 0.8292, 0.1657, 0.6203], ["N", 0.1621, 0.6639, 0.6046], ["N", 0.3289, 0.9963, 0.6042], ["N", 0.1634, 0.1656, 0.6059], ["N", 0.3285, 0.4975, 0.6044], ["N", 0.496, 0.831, 0.605], ["N", 0.4987, 0.3345, 0.6049], ["N", 0.6625, 0.6643, 0.6055], ["N", 0.8331, 0.002, 0.6051], ["N", 0.6631, 0.1657, 0.6053], ["N", 0.8296, 0.4994, 0.605], ["N", 0.9939, 0.8322, 0.6048], ["N", 0.9969, 0.3325, 0.606], ["Ga", 0.1657, 0.6652, 0.5621], ["Ga", 0.333, 0.9974, 0.5608], ["Ga", 0.1636, 0.1667, 0.5616], ["Ga", 0.3328, 0.4999, 0.562], ["Ga", 0.4996, 0.8325, 0.5621], ["Ga", 0.5028, 0.3363, 0.5613], ["Ga", 0.6667, 0.6666, 0.5625], ["Ga", 0.8332, 0.0006, 0.5623], ["Ga", 0.667, 0.167, 0.5623], ["Ga", 0.8336, 0.5005, 0.5624], ["Ga", 0.9984, 0.8329, 0.562], ["Ga", 0.9992, 0.3336, 0.5628], ["N", 0.0, 0.5, 0.5478], ["N", 0.1667, 0.8333, 0.5478], ["N", 0.0, 0.0, 0.5478], ["N", 0.1667, 0.3333, 0.5478], ["N", 0.3333, 0.6667, 0.5478], ["N", 0.3333, 0.1667, 0.5478], ["N", 0.5, 0.5, 0.5478], ["N", 0.6667, 0.8333, 0.5478], ["N", 0.5, 0.0, 0.5478], ["N", 0.6667, 0.3333, 0.5478], ["N", 0.8333, 0.6667, 0.5478], ["N", 0.8333, 0.1667, 0.5478], ["Ga", 0.0, 0.5, 0.5046], ["Ga", 0.1667, 0.8333, 0.5046], ["Ga", 0.0, 0.0, 0.5046], ["Ga", 0.1667, 0.3333, 0.5046], ["Ga", 0.3333, 0.6667, 0.5046], ["Ga", 0.3333, 0.1667, 0.5046], ["Ga", 0.5, 0.5, 0.5046], ["Ga", 0.6667, 0.8333, 0.5046], ["Ga", 0.5, 0.0, 0.5046], ["Ga", 0.6667, 0.3333, 0.5046], ["Ga", 0.8333, 0.6667, 0.5046], ["Ga", 0.8333, 0.1667, 0.5046], ["N", 0.1667, 0.6667, 0.4905], ["N", 0.3333, 1.0, 0.4905], ["N", 0.1667, 0.1667, 0.4905], ["N", 0.3333, 0.5, 0.4905], ["N", 0.5, 0.8333, 0.4905], ["N", 0.5, 0.3333, 0.4905], ["N", 0.6667, 0.6667, 0.4905], ["N", 0.8333, 1.0, 0.4905], ["N", 0.6667, 0.1667, 0.4905], ["N", 0.8333, 0.5, 0.4905], ["N", 0.0, 0.8333, 0.4905], ["N", 1.0, 0.3333, 0.4905], ["Ga", 0.1667, 0.6667, 0.4473], ["Ga", 0.3333, 1.0, 0.4473], ["Ga", 0.1667, 0.1667, 0.4473], ["Ga", 0.3333, 0.5, 0.4473], ["Ga", 0.5, 0.8333, 0.4473], ["Ga", 0.5, 0.3333, 0.4473], ["Ga", 0.6667, 0.6667, 0.4473], ["Ga", 0.8333, 1.0, 0.4473], ["Ga", 0.6667, 0.1667, 0.4473], ["Ga", 0.8333, 0.5, 0.4473], ["Ga", 0.0, 0.8333, 0.4473], ["Ga", 1.0, 0.3333, 0.4473], ["N", 0.0, 0.5, 0.4332], ["N", 0.1667, 0.8333, 0.4332], ["N", 0.0, 0.0, 0.4332], ["N", 0.1667, 0.3333, 0.4332], ["N", 0.3333, 0.6667, 0.4332], ["N", 0.3333, 0.1667, 0.4332], ["N", 0.5, 0.5, 0.4332], ["N", 0.6667, 0.8333, 0.4332], ["N", 0.5, 0.0, 0.4332], ["N", 0.6667, 0.3333, 0.4332], ["N", 0.8333, 0.6667, 0.4332], ["N", 0.8333, 0.1667, 0.4332], ["Ga", 0.0, 0.5, 0.39], ["Ga", 0.1667, 0.8333, 0.39], ["Ga", 0.0, 0.0, 0.39], ["Ga", 0.1667, 0.3333, 0.39], ["Ga", 0.3333, 0.6667, 0.39], ["Ga", 0.3333, 0.1667, 0.39], ["Ga", 0.5, 0.5, 0.39], ["Ga", 0.6667, 0.8333, 0.39], ["Ga", 0.5, 0.0, 0.39], ["Ga", 0.6667, 0.3333, 0.39], ["Ga", 0.8333, 0.6667, 0.39], ["Ga", 0.8333, 0.1667, 0.39], ["N", 0.1667, 0.6667, 0.3758], ["N", 0.3333, 1.0, 0.3758], ["N", 0.1667, 0.1667, 0.3758], ["N", 0.3333, 0.5, 0.3758], ["N", 0.5, 0.8333, 0.3758], ["N", 0.5, 0.3333, 0.3758], ["N", 0.6667, 0.6667, 0.3758], ["N", 0.8333, 1.0, 0.3758], ["N", 0.6667, 0.1667, 0.3758], ["N", 0.8333, 0.5, 0.3758], ["N", 0.0, 0.8333, 0.3758], ["N", 1.0, 0.3333, 0.3758], ["H", 0.3333, 1.0, 0.3533], ["H", 0.1667, 0.1667, 0.3533], ["H", 0.3333, 0.5, 0.3533], ["H", 0.5, 0.8333, 0.3533], ["H", 0.6667, 0.6667, 0.3533], ["H", 0.6667, 0.1667, 0.3533], ["H", 0.8333, 0.5, 0.3533], ["H", 0.0, 0.8333, 0.3533], ["H", 1.0, 0.3333, 0.3533], ["Ga", 0.0071, 0.5026, 0.0013], ["Ga", 0.1693, 0.8351, 0.0015], ["Ga", 0.0031, 0.9965, 0.9982], ["Ga", 0.1673, 0.3275, 0.0005], ["Ga", 0.3337, 0.668, 0.9989], ["Ga", 0.3378, 0.1714, 0.0012], ["Ga", 0.5026, 0.503, 0.9992], ["Ga", 0.6702, 0.8336, 0.9989], ["Ga", 0.5032, 0.0023, 0.9999], ["Ga", 0.6714, 0.3378, 0.0012], ["Ga", 0.8369, 0.6685, 0.0017], ["Ga", 0.8394, 0.1693, 0.0002], ["N", 0.1719, 0.6694, 0.0149], ["N", 0.3385, 0.0035, 0.0143], ["N", 0.1671, 0.1628, 0.0146], ["N", 0.3338, 0.5007, 0.0131], ["N", 0.5016, 0.834, 0.0131], ["N", 0.5055, 0.3389, 0.0146], ["N", 0.6689, 0.6689, 0.0144], ["N", 0.8376, 0.0006, 0.013], ["N", 0.6701, 0.1685, 0.0138], ["N", 0.8388, 0.5013, 0.0148], ["N", 0.003, 0.8344, 0.0151], ["N", 0.004, 0.3332, 0.0149], ["Ga", 0.1677, 0.667, 0.0575], ["Ga", 0.3343, 0.0006, 0.0573], ["Ga", 0.166, 0.1656, 0.0573], ["Ga", 0.3334, 0.5003, 0.0566], ["Ga", 0.5001, 0.8331, 0.0566], ["Ga", 0.5008, 0.3346, 0.0574], ["Ga", 0.6667, 0.6671, 0.0571], ["Ga", 0.8343, 0.9998, 0.0565], ["Ga", 0.6671, 0.1668, 0.0571], ["Ga", 0.8342, 0.5003, 0.0576], ["Ga", 0.0004, 0.8341, 0.0575], ["Ga", 0.0005, 0.3331, 0.0575], ["N", 0.0, 0.5, 0.0714], ["N", 0.1667, 0.8333, 0.0714], ["N", 0.0, 0.0, 0.0714], ["N", 0.1667, 0.3333, 0.0714], ["N", 0.3333, 0.6667, 0.0714], ["N", 0.3333, 0.1667, 0.0714], ["N", 0.5, 0.5, 0.0714], ["N", 0.6667, 0.8333, 0.0714], ["N", 0.5, 0.0, 0.0714], ["N", 0.6667, 0.3333, 0.0714], ["N", 0.8333, 0.6667, 0.0714], ["N", 0.8333, 0.1667, 0.0714], ["Ga", 0.0, 0.5, 0.1146], ["Ga", 0.1667, 0.8333, 0.1146], ["Ga", 0.0, 0.0, 0.1146], ["Ga", 0.1667, 0.3333, 0.1146], ["Ga", 0.3333, 0.6667, 0.1146], ["Ga", 0.3333, 0.1667, 0.1146], ["Ga", 0.5, 0.5, 0.1146], ["Ga", 0.6667, 0.8333, 0.1146], ["Ga", 0.5, 0.0, 0.1146], ["Ga", 0.6667, 0.3333, 0.1146], ["Ga", 0.8333, 0.6667, 0.1146], ["Ga", 0.8333, 0.1667, 0.1146], ["N", 0.1667, 0.6667, 0.1288], ["N", 0.3333, 1.0, 0.1288], ["N", 0.1667, 0.1667, 0.1288], ["N", 0.3333, 0.5, 0.1288], ["N", 0.5, 0.8333, 0.1288], ["N", 0.5, 0.3333, 0.1288], ["N", 0.6667, 0.6667, 0.1288], ["N", 0.8333, 1.0, 0.1288], ["N", 0.6667, 0.1667, 0.1288], ["N", 0.8333, 0.5, 0.1288], ["N", 0.0, 0.8333, 0.1288], ["N", 1.0, 0.3333, 0.1288], ["Ga", 0.1667, 0.6667, 0.172], ["Ga", 0.3333, 1.0, 0.172], ["Ga", 0.1667, 0.1667, 0.172], ["Ga", 0.3333, 0.5, 0.172], ["Ga", 0.5, 0.8333, 0.172], ["Ga", 0.5, 0.3333, 0.172], ["Ga", 0.6667, 0.6667, 0.172], ["Ga", 0.8333, 1.0, 0.172], ["Ga", 0.6667, 0.1667, 0.172], ["Ga", 0.8333, 0.5, 0.172], ["Ga", 0.0, 0.8333, 0.172], ["Ga", 1.0, 0.3333, 0.172], ["N", 0.0, 0.5, 0.1861], ["N", 0.1667, 0.8333, 0.1861], ["N", 0.0, 0.0, 0.1861], ["N", 0.1667, 0.3333, 0.1861], ["N", 0.3333, 0.6667, 0.1861], ["N", 0.3333, 0.1667, 0.1861], ["N", 0.5, 0.5, 0.1861], ["N", 0.6667, 0.8333, 0.1861], ["N", 0.5, 0.0, 0.1861], ["N", 0.6667, 0.3333, 0.1861], ["N", 0.8333, 0.6667, 0.1861], ["N", 0.8333, 0.1667, 0.1861], ["Ga", 0.0, 0.5, 0.2293], ["Ga", 0.1667, 0.8333, 0.2293], ["Ga", 0.0, 0.0, 0.2293], ["Ga", 0.1667, 0.3333, 0.2293], ["Ga", 0.3333, 0.6667, 0.2293], ["Ga", 0.3333, 0.1667, 0.2293], ["Ga", 0.5, 0.5, 0.2293], ["Ga", 0.6667, 0.8333, 0.2293], ["Ga", 0.5, 0.0, 0.2293], ["Ga", 0.6667, 0.3333, 0.2293], ["Ga", 0.8333, 0.6667, 0.2293], ["Ga", 0.8333, 0.1667, 0.2293], ["N", 0.1667, 0.6667, 0.2434], ["N", 0.3333, 1.0, 0.2434], ["N", 0.1667, 0.1667, 0.2434], ["N", 0.3333, 0.5, 0.2434], ["N", 0.5, 0.8333, 0.2434], ["N", 0.5, 0.3333, 0.2434], ["N", 0.6667, 0.6667, 0.2434], ["N", 0.8333, 1.0, 0.2434], ["N", 0.6667, 0.1667, 0.2434], ["N", 0.8333, 0.5, 0.2434], ["N", 0.0, 0.8333, 0.2434], ["N", 1.0, 0.3333, 0.2434], ["H", 0.3333, 1.0, 0.2659], ["H", 0.1667, 0.1667, 0.2659], ["H", 0.3333, 0.5, 0.2659], ["H", 0.5, 0.8333, 0.2659], ["H", 0.6667, 0.6667, 0.2659], ["H", 0.6667, 0.1667, 0.2659], ["H", 0.8333, 0.5, 0.2659], ["H", 0.0, 0.8333, 0.2659], ["H", 1.0, 0.3333, 0.2659], ["Tm", 0.123, 0.6394, 0.7441], ["Y", 0.7388, 0.688, 0.7524], ["O", 0.6554, 0.5174, 0.7169], ["Tm", 0.2294, 0.7248, 0.8165], ["O", 0.1942, 0.8405, 0.7776], ["Tm", 0.3262, 0.5107, 0.6919], ["O", 0.0035, 0.9119, 0.8923], ["O", 0.8419, 0.6681, 0.9617], ["O", 0.0366, 0.2514, 0.8345], ["Tm", 0.6464, 0.6632, 0.6831], ["O", 0.5642, 0.3476, 0.9015], ["O", 0.1996, 0.9987, 0.709], ["Y", 0.9828, 0.0757, 0.8633], ["O", 0.8364, 0.1789, 0.9593], ["O", 0.8144, 0.3205, 0.7114], ["O", 0.1513, 0.8252, 0.6578], ["O", 0.1373, 0.0443, 0.8372], ["O", 0.1474, 0.4822, 0.7186], ["O", 0.6871, 0.1848, 0.9096], ["O", 0.3024, 0.395, 0.7775], ["O", 0.6388, 0.5943, 0.8387], ["Tm", 0.313, 0.8202, 0.6798], ["O", 0.5009, 0.6819, 0.7115], ["O", 0.3525, 0.1943, 0.9613], ["Tm", 0.1115, 0.2648, 0.7521], ["O", 0.061, 0.7627, 0.84], ["Y", 0.55, 0.8926, 0.8556], ["O", 0.0255, 0.4936, 0.9614], ["O", 0.3268, 0.6679, 0.9563], ["O", 0.3641, 0.9365, 0.8406], ["Tm", 0.2598, 0.2295, 0.8085], ["Tm", 0.6803, 0.5223, 0.9343], ["Tm", 0.6258, 0.1577, 0.6864], ["O", 0.3857, 0.1753, 0.7791], ["Tm", 0.4924, 0.4482, 0.8704], ["O", 0.5049, 0.8591, 0.9051], ["Tm", 0.8555, 0.3514, 0.9358], ["O", 0.8179, 0.1621, 0.6613], ["O", 0.3242, 0.8121, 0.7269], ["Tm", 0.4779, 0.3485, 0.7439], ["O", 0.5269, 0.0124, 0.7694], ["Tm", 0.5291, 0.8442, 0.7429], ["O", 0.1588, 0.7636, 0.9007], ["Tm", 0.1781, 0.4073, 0.8662], ["O", 0.8352, 0.4396, 0.8447], ["O", 0.5206, 0.1868, 0.7241], ["Tm", 0.2044, 0.9393, 0.8693], ["O", 0.7607, 0.9103, 0.8648], ["Tm", 0.8219, 0.9979, 0.6895], ["O", 0.721, 0.3109, 0.7896], ["Tm", 0.0536, 0.8881, 0.7994], ["O", 0.6616, 0.8416, 0.9583], ["Tm", 0.6812, 0.0113, 0.9333], ["O", 0.0977, 0.5528, 0.7855], ["O", 0.1183, 0.2232, 0.8956], ["O", 0.5897, 0.4958, 0.7777], ["O", 0.6553, 0.3303, 0.6601], ["Tm", 0.0065, 0.7969, 0.9328], ["Tm", 0.176, 0.4657, 0.9353], ["Y", 0.5127, 0.1201, 0.8097], ["Tm", 0.7276, 0.1974, 0.7519], ["O", 0.867, 0.7011, 0.7894], ["O", 0.6813, 0.844, 0.6586], ["Tm", 0.1752, 0.145, 0.9336], ["Tm", 0.4981, 0.1827, 0.9336], ["O", 0.1631, 0.3034, 0.96], ["Y", 0.9516, 0.3655, 0.8101], ["O", 0.9733, 0.4884, 0.6606], ["O", 0.509, 0.0105, 0.9576], ["O", 0.3394, 0.412, 0.8386], ["Tm", 0.1827, 0.1659, 0.6875], ["O", 0.9252, 0.2476, 0.769], ["O", 0.0176, 0.9807, 0.9576], ["O", 0.0196, 0.4228, 0.9016], ["O", 0.5279, 0.2983, 0.8391], ["O", 0.6568, 0.111, 0.8425], ["O", 0.9763, 0.6586, 0.7173], ["O", 0.6014, 0.7497, 0.7724], ["Y", 0.0091, 0.5873, 0.874], ["O", 0.8599, 0.6061, 0.9039], ["Tm", 0.8099, 0.4928, 0.6904], ["O", 0.8244, 0.8258, 0.7115], ["Tm", 0.008, 0.8301, 0.6901], ["O", 0.4755, 0.9934, 0.6588], ["O", 0.6742, 0.0215, 0.7171], ["Tm", 0.3228, 0.8463, 0.9313], ["O", 0.1738, 0.8315, 0.9615], ["O", 0.516, 0.525, 0.959], ["O", 0.4251, 0.7266, 0.8239], ["O", 0.4754, 0.4986, 0.6598], ["Tm", 0.4693, 0.577, 0.803], ["Tm", 0.3344, 0.0079, 0.7465], ["O", 0.311, 0.0413, 0.9107], ["Y", 0.8007, 0.7393, 0.8709], ["O", 0.0146, 0.1667, 0.7093], ["Tm", 0.6707, 0.275, 0.8684], ["O", 0.0981, 0.0885, 0.7772], ["O", 0.1295, 0.542, 0.8433], ["O", 0.6805, 0.3505, 0.9594], ["O", 0.6286, 0.6298, 0.8996], ["O", 0.8296, 0.6646, 0.6609], ["O", 0.1657, 0.331, 0.661], ["Tm", 0.7256, 0.4932, 0.8104], ["O", 0.3365, 0.5093, 0.9008], ["Tm", 0.993, 0.341, 0.687], ["Y", 0.5031, 0.6747, 0.9291], ["O", 0.3076, 0.328, 0.717], ["O", 0.0047, 0.0003, 0.6613], ["O", 0.3129, 0.6535, 0.6592]]}, "definitions": "The barrier for holes is the channel's valence edge less the insulator's, and that for electrons is the insulator's conduction edge less the channel's. By our own rule, the glass's valence edge passes over one filled level for every 20 anions, which in oxides usually puts it 0.2 to 0.7 eV under the highest, and with nitrogen can put it further. Its conduction edge passes over up to as many empty levels that are spread over fewer than ten atoms.", "run_times": ["r²SCAN and HSE06 on the channel's crystal in our DFT code (4 atoms): 11 s on 16 vCPUs (Intel Xeon).", "melt, quench and vibrations of the glass with PET-MAD, 6 runs (100 atoms): 1,908 to 2,593 s each on 4 vCPUs (AMD EPYC).", "r²SCAN relaxation of the glass in our DFT code, 6 runs (100 atoms): 196 to 420 s each on 16 vCPUs (AMD EPYC).", "levels of the glass in our DFT code, once with HSE06 and twice with dielectric-dependent PBE0, 6 runs (100 atoms): 284 to 430 s each on 16 vCPUs (AMD EPYC, Intel Xeon).", "melt and quench of the insulator on the channel with PET-MAD, 10 runs (277 atoms): 688 to 2,051 s each on 16 vCPUs (AMD EPYC, Intel Xeon).", "r²SCAN relaxation of the stack in our DFT code, 10 runs (367 atoms): 406 to 1,724 s each on 16 vCPUs (AMD EPYC, Intel Xeon)."]}